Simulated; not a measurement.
{"formula": "Cr4SnSe8", "space_group": "F-43m", "property": "orbital make-up of the electronic states", "method": {"name": "r²SCAN, with Löwdin's projections of the states", "program": "our DFT code", "known_error": "In our tests on 61 crystals, our DFT code and VASP agreed within 0.05 eV on a centre and 1 point on a share nine times in ten, but another choice of orbitals often changes a share by 10 to 60% of itself, and typically moves a centre by 0.1 eV, or by 0.3 for an early metal's d and 0.7 for a metal's p."}, "notes": ["Our DFT code projects the states on free atoms' orbitals, made orthogonal by Löwdin's method, and our own script averages over energy, so counts and shares are approximate.", "A shell's centre is the mean energy of the middle 80% of its filled states, over all its element's atoms, and its marks are the means around their 10% and 90% points. Its count includes its share of the bonds, so a formally empty shell has one too.", "Energies are from the Fermi level, and states are counted down to −17 eV. A shell may have gaps between its marks, so its centre is a mean and needn't be a level. Weight in a distant band can pull a mark far out, and the centre too.", "Densities of states are of both spins, and are converged to about 5%, except beside narrow peaks and in dips. Those at the Fermi level are averaged over about 0.1 eV, so beside a steep edge they take in its tail.", "The rest of the states lies in shells that aren't named, such as most elements' outer s, or in no orbital, as between the atoms. Most metals' empty p shells aren't projected on, so their neighbours' counts and shares take in part of that weight.", "These states are calculated without spin–orbit coupling, which would split Se 4p and Sn 5p.", "The remaining notes are on the crystal's structure and ground state.", "Without a U, r²SCAN can turn an insulating sulfide or selenide with moments into a metal, as r²SCAN did GaV₄S₈ in our tests, though most such metals had no gap in HSE06 either.", "r²SCAN can give a metal moments that are too large, or that the real one lacks, and can choose the wrong order."], "caution": "The crystal's structure or ground state is in some doubt; see the notes after the results.", "values": {"filled_shells": {"Cr 3d": {"electrons_per_atom": 4.7, "centre_eV": -1.91, "lower_mark_eV": -4.4, "upper_mark_eV": -0.6}, "Sn 5s": {"electrons_per_atom": 1.3, "centre_eV": -8.27, "lower_mark_eV": -13.8, "upper_mark_eV": -4.1}, "Sn 5p": {"electrons_per_atom": 1.9, "centre_eV": null, "lower_mark_eV": null, "upper_mark_eV": -1.8}, "Se 4p": {"electrons_per_atom": 4.6, "centre_eV": -2.69, "lower_mark_eV": -4.8, "upper_mark_eV": -0.8}}, "states_at_the_fermi_level_per_eV_per_atom": null, "mean_states_per_eV_per_atom_in_ranges_from_the_fermi_level": {"−1.5 to 0 eV": 0.87, "−0.3 to 0 eV": 0.55, "0 to 0.3 eV": 0.024, "0 to 1.5 eV": 0.14}, "shares_at_the_fermi_level_percent": {"Se 4p": 60, "Cr 3d": 35, "the rest": 4}, "states_at_the_fermi_level_per_eV_per_atom_of_its_element": null}, "structure": {"cell": {"a": 10.675}, "sites": [["Cr", "16e", 0.3836, 0.3836, 0.3836], ["Sn", "4a", 0, 0, 0], ["Se", "16e", 0.1392, 0.1392, 0.1392], ["Se", "16e", 0.6156, 0.6156, 0.6156]], "relaxed_in": "r²SCAN", "starting_structure": "a calculated one, made by putting other elements into a structure from the Materials Project or the Crystallography Open Database and relaxing it with the learned potential PET-OMat"}, "ground_state": {"method": "r²SCAN", "program": "our DFT code", "energy_above_hull_meV_per_atom": 5, "magnetic_order": "ferromagnetic", "kind_of_order_is_decided_in_this_method": false}, "notes_on_the_results": {"notes": ["Part of Sn 5p lies far down, among the s bands, which pull its lower mark down to −13.3 eV, and can pull its centre too, which comes out at −5.50 eV, so neither is given as a value.", "No value is given for the states at the Fermi level, since the states vary too steeply with energy there for an average to describe them.", "Within 1.5 eV of the Fermi level the density of states, per eV and atom and averaged over about 0.1 eV, is highest (1.63) at −1.35 eV. Within 1.5 eV of the Fermi level it is lowest (0.018) at +0.25 eV.", "The remaining notes are on the crystal's structure and ground state.", "The magnetic order is undecided, since the lowest states are too close to rank with confidence."]}, "run_times": {"this_property": ["Our DFT code, r²SCAN single point with density of states (13 atoms, 6×6×6 k-mesh, 11×11×11 k-mesh for the density of states, spin-polarised): 76 s on 16 vCPUs (AMD EPYC)."]}}